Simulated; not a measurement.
{"series": "Permittivity and gap: a (100) superlattice of anatase TiO₂ and ZrO₂, stress-free", "what_changes": "the number of planes of each", "about": "These values are gathered from the members' own records, and the series may have further members that aren't given here. A pair of members is compared in the methods that have both. The methods disagree on it if two put it in opposite orders, each by more than any stated margin, and it's otherwise too close to tell if one is within that margin. Signs are counted likewise. A percentage is null where the mean size is within the margin. Agreement between methods doesn't show that they're right.", "quantities": [{"quantity": "1000 over the mean static permittivity", "methods_and_checks": [{"for": ["TiO₂ alone"], "about": "DFT in VASP at 0 K, in small ordered cells, from structures that the learned potential PET-MAD proposed. Each functional has its own relaxations. A ferroelectric cell's permittivity is that of one frozen domain. So a dopant or strain that makes it more polar can lower it here, and yet raise it at room temperature, by bringing the Curie point nearer. No such permittivity has a check against measurements. Of the checks against measurements that bear on such cells, r²SCAN+rVV10 passed 1 and missed 2, as the members' records say."}, {"for": ["3 and 1", "2 and 1", "1 and 1", "2 and 2"], "about": "DFT in VASP at 0 K, in small ordered cells, from structures that the learned potential PET-MAD proposed. Each functional has its own relaxations. A ferroelectric cell's permittivity is that of one frozen domain. So a dopant or strain that makes it more polar can lower it here, and yet raise it at room temperature, by bringing the Curie point nearer. No such permittivity has a check against measurements. Of the checks against measurements that bear on such cells, r²SCAN+rVV10 passed 1 and missed 2, as the members' records say. None was of a superlattice."}], "members": [{"member": "TiO₂ alone", "r²SCAN+rVV10": 21.0, "PBEsol": 19.3, "LDA": 22.4}, {"member": "3 and 1", "r²SCAN+rVV10": 18.7, "PBEsol": 17.5, "LDA": 19.5}, {"member": "2 and 1", "r²SCAN+rVV10": 17.7, "PBEsol": 16.7, "LDA": 23.7}, {"member": "1 and 1", "note": "Its own record lists a doubt.", "r²SCAN+rVV10": 37.8, "PBEsol": 35.0, "LDA": 36.3}, {"member": "2 and 2", "note": "Its own record lists a doubt.", "r²SCAN+rVV10": 27.3, "PBEsol": 31.0, "LDA": 24.7}], "agreement": {"margin": 0.5, "all methods": {"on_each_member's_sign": {"agree": 5, "disagree": 0}, "on_each_pair's_order": {"agree": 8, "disagree": 2}}, "PBEsol against r²SCAN+rVV10": {"on_each_member's_sign": {"agree": 5, "disagree": 0}, "on_each_pair's_order": {"agree": 10, "disagree": 0}, "mean_difference": -0.6, "mean_absolute_difference_as_percent_of_the_mean_size": 8.5, "mean_absolute_difference_in_changes_between_members_as_percent_of_their_mean_size": 28.1}, "LDA against r²SCAN+rVV10": {"on_each_member's_sign": {"agree": 5, "disagree": 0}, "on_each_pair's_order": {"agree": 8, "disagree": 2}, "mean_difference": 0.82, "mean_absolute_difference_as_percent_of_the_mean_size": 10.0, "mean_absolute_difference_in_changes_between_members_as_percent_of_their_mean_size": 41.2}}}, {"quantity": "the gap, in eV", "methods_and_checks": [{"for": ["TiO₂ alone"], "about": "DFT in VASP at 0 K, in small ordered cells, from structures that the learned potential PET-MAD proposed. Each functional has its own relaxations, but for the hybrids and any G₀W₀, which are on the r²SCAN+rVV10 structures. Of the checks against measurements that bear on such cells, HSE06 passed 1 and missed none, as the members' records say."}, {"for": ["3 and 1", "2 and 1", "1 and 1", "2 and 2"], "about": "DFT in VASP at 0 K, in small ordered cells, from structures that the learned potential PET-MAD proposed. Each functional has its own relaxations, but for the hybrids and any G₀W₀, which are on the r²SCAN+rVV10 structures. Of the checks against measurements that bear on such cells, HSE06 passed 1 and missed none, as the members' records say. None was of a superlattice."}], "members": [{"member": "TiO₂ alone", "r²SCAN+rVV10": 2.55, "PBEsol": 2.14, "LDA": 2.11, "HSE06": 3.69, "dielectric-dependent hybrid": 3.5, "G₀W₀": 3.91}, {"member": "3 and 1", "r²SCAN+rVV10": 2.61, "PBEsol": 2.25, "LDA": 2.19, "HSE06": 3.77, "dielectric-dependent hybrid": 3.72}, {"member": "2 and 1", "r²SCAN+rVV10": 2.78, "PBEsol": 2.39, "LDA": 2.4, "HSE06": 3.93, "dielectric-dependent hybrid": 3.91}, {"member": "1 and 1", "note": "Its own record lists a doubt.", "r²SCAN+rVV10": 3.03, "PBEsol": 2.65, "LDA": 2.55, "HSE06": 4.21, "dielectric-dependent hybrid": 4.39}, {"member": "2 and 2", "note": "Its own record lists a doubt.", "r²SCAN+rVV10": 3.18, "PBEsol": 2.8, "LDA": 2.77, "HSE06": 4.35, "dielectric-dependent hybrid": 4.49}], "agreement": {"margin": 0.02, "all methods": {"on_each_member's_sign": {"agree": 5, "disagree": 0}, "on_each_pair's_order": {"agree": 10, "disagree": 0}}, "PBEsol against r²SCAN+rVV10": {"on_each_member's_sign": {"agree": 5, "disagree": 0}, "on_each_pair's_order": {"agree": 10, "disagree": 0}, "mean_difference": -0.384, "mean_absolute_difference_as_percent_of_the_mean_size": 13.6, "mean_absolute_difference_in_changes_between_members_as_percent_of_their_mean_size": 6.5}, "LDA against r²SCAN+rVV10": {"on_each_member's_sign": {"agree": 5, "disagree": 0}, "on_each_pair's_order": {"agree": 10, "disagree": 0}, "mean_difference": -0.426, "mean_absolute_difference_as_percent_of_the_mean_size": 15.1, "mean_absolute_difference_in_changes_between_members_as_percent_of_their_mean_size": 13.7}, "HSE06 against r²SCAN+rVV10": {"on_each_member's_sign": {"agree": 5, "disagree": 0}, "on_each_pair's_order": {"agree": 10, "disagree": 0}, "mean_difference": 1.16, "mean_absolute_difference_as_percent_of_the_mean_size": 41.0, "mean_absolute_difference_in_changes_between_members_as_percent_of_their_mean_size": 6.0}, "dielectric-dependent hybrid against r²SCAN+rVV10": {"on_each_member's_sign": {"agree": 5, "disagree": 0}, "on_each_pair's_order": {"agree": 10, "disagree": 0}, "mean_difference": 1.17, "mean_absolute_difference_as_percent_of_the_mean_size": 41.4, "mean_absolute_difference_in_changes_between_members_as_percent_of_their_mean_size": 60.7}}}, {"quantity": "1000 over the static permittivity normal to the layers", "methods_and_checks": ["DFT in VASP at 0 K, in small ordered cells, from structures that the learned potential PET-MAD proposed. Each functional has its own relaxations. A ferroelectric cell's permittivity is that of one frozen domain. So a dopant or strain that makes it more polar can lower it here, and yet raise it at room temperature, by bringing the Curie point nearer. No such permittivity has a check against measurements. Of the checks against measurements that bear on such cells, r²SCAN+rVV10 passed 1 and missed 2, as the members' records say. None was of a superlattice."], "members": [{"member": "3 and 1", "r²SCAN+rVV10": 14.0, "PBEsol": 13.2, "LDA": 13.2}, {"member": "2 and 1", "r²SCAN+rVV10": 18.0, "PBEsol": 17.6, "LDA": 22.9}, {"member": "1 and 1", "note": "Its own record lists a doubt.", "r²SCAN+rVV10": 45.8, "PBEsol": 45.1, "LDA": 40.1}, {"member": "2 and 2", "note": "Its own record lists a doubt.", "r²SCAN+rVV10": 36.6, "PBEsol": 36.0, "LDA": 38.8}], "agreement": {"margin": 0.5, "all methods": {"on_each_member's_sign": {"agree": 4, "disagree": 0}, "on_each_pair's_order": {"agree": 6, "disagree": 0}}, "PBEsol against r²SCAN+rVV10": {"on_each_member's_sign": {"agree": 4, "disagree": 0}, "on_each_pair's_order": {"agree": 6, "disagree": 0}, "mean_difference": -0.625, "mean_absolute_difference_as_percent_of_the_mean_size": 2.2, "mean_absolute_difference_in_changes_between_members_as_percent_of_their_mean_size": 1.1}, "LDA against r²SCAN+rVV10": {"on_each_member's_sign": {"agree": 4, "disagree": 0}, "on_each_pair's_order": {"agree": 6, "disagree": 0}, "mean_difference": 0.15, "mean_absolute_difference_as_percent_of_the_mean_size": 11.9, "mean_absolute_difference_in_changes_between_members_as_percent_of_their_mean_size": 30.5}}}, {"quantity": "the permittivity between fields of ±1 MV/cm normal to the layers", "methods_and_checks": ["DFT in VASP at 0 K, in small ordered cells, from structures that the learned potential PET-MAD proposed. Each functional has its own relaxations. Of the checks against measurements that bear on such cells, r²SCAN+rVV10 passed none and missed 1, as the members' records say. None was of a superlattice."], "members": [{"member": "3 and 1", "r²SCAN+rVV10": 89.1, "PBEsol": 102.0, "LDA": 71.4}, {"member": "2 and 1", "r²SCAN+rVV10": 54.6, "PBEsol": 55.8, "LDA": 43.6}, {"member": "1 and 1", "note": "Its own record lists a doubt.", "r²SCAN+rVV10": 21.9, "PBEsol": 22.3, "LDA": 25.2}, {"member": "2 and 2", "note": "Its own record lists a doubt.", "r²SCAN+rVV10": 27.3, "PBEsol": 27.8, "LDA": 25.8}], "agreement": {"margin": 2.1, "all methods": {"on_each_member's_sign": {"agree": 4, "disagree": 0}, "on_each_pair's_order": {"agree": 5, "disagree": 0, "too_close_to_tell": 1}}, "PBEsol against r²SCAN+rVV10": {"on_each_member's_sign": {"agree": 4, "disagree": 0}, "on_each_pair's_order": {"agree": 6, "disagree": 0}, "mean_difference": 3.75, "mean_absolute_difference_as_percent_of_the_mean_size": 7.8, "mean_absolute_difference_in_changes_between_members_as_percent_of_their_mean_size": 16.7}, "LDA against r²SCAN+rVV10": {"on_each_member's_sign": {"agree": 4, "disagree": 0}, "on_each_pair's_order": {"agree": 5, "disagree": 0, "too_close_to_tell": 1}, "mean_difference": -6.72, "mean_absolute_difference_as_percent_of_the_mean_size": 17.4, "mean_absolute_difference_in_changes_between_members_as_percent_of_their_mean_size": 31.7}}}]}